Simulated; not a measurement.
{"property": "capture of carriers at a defect's level", "host": "wurtzite GaN", "formula": "GaN", "space_group": "P6_3mc", "defect": "Fe on a site of Ga next to an interstitial Be", "symbol": "Fe_Ga–Be_i", "level": "(+1/0)", "method": "Every value is calculated by DFT, and not measured, in our plane-wave PAW DFT code. Each is under its method's name: the screened hybrid HSE06; DD-r²SCAN, which is r²SCAN with a share of 1/ε∞ = 0.184 of unscreened exact exchange; the middle-range hybrid HISS; or plain r²SCAN, whose gap is too narrow. The cell has 156 sites, on r²SCAN's lattice, with one mean-value k-point and smooth cutoffs centred on 480 eV (HSE06 and HISS) and 510 eV (DD-r²SCAN and r²SCAN). Each charge's start came from a search of many sites, shapes and spins in r²SCAN and HSE06, on an earlier build. HSE06 relaxed those starts. To find two states that a downhill path joins, one charge's structure is then given the other charge and relaxed. Each method relaxed both states at those spins, and followed each along the line through the minima, with closed shells kept unpolarised. Lower electronic states were searched for at both minima's structures, and not at the other points. The points take a looser SCF tolerance than the default, which moved a test's energy by under 0.2 meV. Where the carrier leaves its orbital on the defect, the difference of the two curves is extended as a straight line. Levels have Kumagai and Oba's correction (Phys. Rev. B 89, 195205), and count from that method's own band edges. The ions beyond the cell are added, as a second vibration that a point charge displaces, to the relaxation energies, Huang–Rhys factors, light, barriers and cross-sections. Cross-sections follow Alkauskas, Yan and Van de Walle (Phys. Rev. B 90, 075202), on each method's anharmonic curves. All take HSE06's electron–phonon coupling with the bands within 26 meV of the edge, uncorrected for the cell's charge, and a point charge's Sommerfeld factor at HSE06's harmonic mean mass. That analysis is by our own code. There is no spin–orbit coupling, dispersion term, vibrational entropy or narrowing of the gap by vibrations.", "lab_check": {"result": "This kind missed most of the marks that were set before it was compared with measurements. Only its levels passed. The figures are HSE06's, mostly for Si, Ge and GaN, and no gate oxide or silicon nitride was checked.", "levels": "Passed in HSE06 and DD-r²SCAN, and missed in the other two. 55 of 57 were found, and missed by 0.13 eV on average (10% of the gap), and by up to 0.67. DD-r²SCAN's missed by 0.13, HISS's by 0.18 and r²SCAN's by 0.28. Differences within a host missed by 0.14 eV, which is 90% of their mean size, though those over 0.2 eV had the right sign in 93% of pairs. The only three in oxides (Ga₂O₃ and ZnO) were all about 0.4 eV too shallow (34 to 71% of their depth). HSE06's gaps of GaN and AlN are 8% too narrow, and the other hybrids' 5 to 16% too wide. Oxides' gaps may be further off.", "relaxation_energies": "Missed. 20 were too large by 0.17 eV on average (53% of the measured mean), as an offset and not a factor, and the other hybrids' were larger still. In GaN about 0.07 eV of that comes from how the measured ones are defined. Changes within a host were good to 28%, and those over 0.1 eV had the right sign in 96% of pairs. Ten phonon energies were 37% too low, largely as they leave out the ions beyond the cell.", "light": "Missed. All 16 energies were too low, by 0.45 eV on average (17%; DD-r²SCAN's missed by 12% and HISS's by 11%) and by up to 1.3 in ZnO, though changes over 0.2 eV within a host all had the right sign. Ten widths in GaN were within 11% on average, but their order was unreliable.", "cross_sections": "Missed badly. 30 of 44 got a value. The 16 that release under three times their relaxation energy were off by a median factor of 10, and by up to 10⁵. The other 14 were off by a median factor of about 6,000, and by up to 10¹⁰ or more, nearly all too low, as were all 7 at attractive centres.", "barriers": "Missed. The cross-sections' own had a value for only 11, which missed by 0.02 eV on average, or as much as their size. Of the 16 classical barriers on the curves, 8 were under 0.1 eV, and the rest were 0.12 to 2.3 eV. So a high barrier or a small cross-section here doesn't show that the real capture is slow."}, "known_error": "A random sample, of 69 levels of 25 defects, was repeated in HSE06 in a cell about twice as large, at one k-point. In gaps over 2 eV the levels moved by 0.3% of the gap on average, the relaxation energies by 1.5% of their mean and the barriers by 5% of theirs. In narrower gaps those were 1.3%, 7% and 27%, the last mostly in a few cases. Cross-sections typically moved under twofold, but at worst by over 10⁵ (in Ge). By the later, fuller set of those repeats, about one in nine distances between the minima, and one in seven Huang–Rhys factors, moved by 10% or more. Searching 26 crossings in all coordinates changed their barriers by about 20% of their mean, and lowered 5 by over 0.1 eV. In a small cell, VASP's HSE06 repeated 172 sums of the two relaxation energies to 0.3% of their mean in the wider gaps, and to 0.5% in the narrower. In one more it ended in another electronic state, and was 55% higher. A barrier that rests on an extended curve is rough. Searching 61 defects again, with three times the random moves, found a lower state at 7 of their 183 stable charges (4%).", "definitions": "Q is the mass-weighted distance along the straight line from the higher charge's minimum (x = 0) to the lower's (x = 1). A charge's relaxation energy is its energy at the other's structure above its own minimum. Its phonon energy is from the cell's curvature along Q about that minimum, and its Huang–Rhys factor counts the phonons in its relaxation. A barrier on the curves is the least classical energy at which the two states meet, with the carrier at its band's edge. Tunnelling or a crossing off the line can make a real activation energy far lower, and a repulsive centre's field adds to it. Marcus's is (released − λ)²/4λ, for the mean relaxation energy λ, where the two are within twofold. A capture is inverted if it releases more than the final charge's relaxation energy. Light's energies are vertical ones, between the level and that band's edge. They're given where they lie in the gap and both charges keep the carrier on the defect, and don't show that it glows. A width is at half height, for a Gaussian. It takes one vibration along the line for all those in the cell, and so is narrower than they would give wherever soft and stiff ones both take part. A cross-section is for direct capture by many phonons alone, into one final structure, and is the coefficient over √(3kT/m), with the density-of-states mass. It leaves out capture through excited or hydrogen-like states, other vibrations, Auger capture and light, so a real one can be far larger. The carrier is taken to be in its band, though many oxides trap holes by themselves. A host's atom between the sites, with an empty site beside it, has sometimes just swung aside by about 1 Å, with its bonds whole. A small v is a vacancy.", "notes_with_values_in_HSE06_unless_they_name_another_method": ["Some of these results are doubtful; see the notes after them."], "band_gap_eV": {"HSE06": 3.21, "DD-r²SCAN": 3.69, "HISS": 4.06, "r²SCAN": 2.36}, "level_above_valence_band_eV": {"HSE06": 2.47, "DD-r²SCAN": 2.73, "HISS": 2.92, "r²SCAN": 1.79}, "distance_between_the_minima_u½Å": {"HSE06": 5.45, "DD-r²SCAN": 5.25, "HISS": 5.35, "r²SCAN": 5.6}, "longest_move_of_an_atom_Å": {"HSE06": 0.65, "DD-r²SCAN": 0.63, "HISS": 0.64, "r²SCAN": 0.68}, "part_of_each_relaxation_energy_from_ions_beyond_the_cell_eV": 0.14, "states": [{"charge": 1, "net_spin_μB": 4, "structure_in_HSE06": "One Be lies between the sites, with 2 N at 1.54 to 1.59 Å, 1 Fe at 2.04 Å and 1 Ga at 2.37 Å. One Fe lies between the sites, with 4 N at 1.87 to 2.26 Å, 1 Be at 2.04 Å and 2 Ga at 2.54 Å. A 4-fold site of Ga is empty, 1.06 Å from the Be and 1.03 Å from the Fe. Those two atoms are 2.04 Å apart.", "relaxation_energy_eV": {"HSE06": 0.94, "DD-r²SCAN": 0.94, "HISS": 1.03, "r²SCAN": 0.82}, "phonon_energy_meV": {"HSE06": 23, "DD-r²SCAN": 23, "HISS": 23, "r²SCAN": 21}, "Huang_Rhys_factor": {"HSE06": 37.0, "DD-r²SCAN": 37.0, "HISS": 39.0, "r²SCAN": 34.0}}, {"charge": 0, "net_spin_μB": 3, "structure_in_HSE06": "One Be lies 0.76 Å from a 4-fold site of Ga, with 2 N at 1.60 to 1.62 Å, 1 Fe at 2.04 Å and 1 Ga at 2.58 Å. One Fe lies between the sites, with 2 N at 1.83 Å, 1 Be at 2.04 Å and 4 Ga at 2.55 to 2.58 Å. Those two atoms are 2.04 Å apart.", "relaxation_is_a_rough_one_from_an_extended_curve_in": "r²SCAN", "relaxation_energy_eV": {"HSE06": 1.11, "DD-r²SCAN": 1.13, "HISS": 1.16, "r²SCAN": 0.98}, "phonon_energy_meV": {"HSE06": 21, "DD-r²SCAN": 22, "HISS": 22, "r²SCAN": 21}, "Huang_Rhys_factor": {"HSE06": 47.0, "DD-r²SCAN": 47.0, "HISS": 48.0, "r²SCAN": 41.0}}], "electron_capture": {"reaction": "Fe_Ga–Be_i(+1) + e⁻ → Fe_Ga–Be_i(0)", "centre": "attractive", "energy_released_eV": {"HSE06": 0.74, "DD-r²SCAN": 0.96, "HISS": 1.14, "r²SCAN": 0.58}, "barrier_rests_on_an_extended_curve_in": "HISS", "barrier_on_the_curves_eV": {"HSE06": 0.05, "DD-r²SCAN": 0.01, "HISS": 0.0, "r²SCAN": 0.07}, "Marcus's_barrier_eV": {"HSE06": 0.02, "DD-r²SCAN": 0.0, "HISS": 0.0, "r²SCAN": 0.03}, "absorbed_light_that_frees_the_carrier_eV": {"HSE06": 1.68, "DD-r²SCAN": 1.91, "HISS": 2.17, "r²SCAN": 1.4}, "doubts_on_the_cross_section": "A value over 2.1e-13 cm² passes what s-wave scattering allows at 300 K, so it only shows that the capture is very fast.", "direct_multiphonon_cross_section_at_300_K_cm²": {"HSE06": 6.3e-14, "DD-r²SCAN": 3.1e-13, "HISS": 3.8e-13, "r²SCAN": 3.9e-14}, "its_range_among_the_hybrids_in_decades": 0.8, "in_HSE06": {"coupling_eV_per_u½Å": 0.042, "coupling_taken_at": "Fe_Ga–Be_i(0)", "Sommerfeld_factor_at_300_K": 7.4, "coefficient_at_300_K_cm³_per_s": 1.6e-06, "cross_section_cm²": {"150 K": 5.5e-14, "450 K": 5.9e-14}, "its_activation_energy_near_300_K_eV": 0.0}}, "hole_capture": {"reaction": "Fe_Ga–Be_i(0) + h⁺ → Fe_Ga–Be_i(+1)", "centre": "neutral", "energy_released_eV": {"HSE06": 2.47, "DD-r²SCAN": 2.73, "HISS": 2.92, "r²SCAN": 1.79}, "barrier_on_the_curves_eV": {"HSE06": "not found, as the level stops moving", "DD-r²SCAN": "not found, as the level stops moving", "HISS": "not found, as the level stops moving"}, "Marcus's_barrier_eV": {"HSE06": 0.51, "DD-r²SCAN": 0.69, "HISS": 0.75, "r²SCAN": 0.22}, "emitted_light_eV": {"HSE06": 1.54, "DD-r²SCAN": 1.78, "HISS": 1.88, "r²SCAN": 0.96}, "its_width_at_0_K_eV": {"HSE06": 0.31, "DD-r²SCAN": 0.32, "HISS": 0.33, "r²SCAN": 0.3}, "doubts_on_the_cross_section": "The coupling is that of one of several orbitals of nearly the same energy, so the carrier's own may differ.", "direct_multiphonon_cross_section_at_300_K_cm²": {"r²SCAN": 7.1e-22}, "in_HSE06": {"coupling_eV_per_u½Å": 0.0016, "coupling_taken_at": "Fe_Ga–Be_i(+1)", "Sommerfeld_factor_at_300_K": 1.0}}, "agreement_between_methods": {"the_level_lies": {"in the gap's upper half": "HSE06, DD-r²SCAN, HISS and r²SCAN"}, "the_electron's_capture_is": {"not inverted": "HSE06, DD-r²SCAN, HISS and r²SCAN"}, "the_hole's_capture_is": {"inverted": "HSE06, DD-r²SCAN, HISS and r²SCAN"}, "range_of_λ_among_the_hybrids_as_percent_of_its_mean": 7}, "atoms_in_HSE06": {"orbital_that_takes_the_carrier": "By Löwdin's projections at x = 0.5 and one k-point, which can make like atoms differ, it has 62% on Fe1 (mostly d) and 6% on N5 (mostly p), and 3% on the half of the atoms that is furthest from the defect.", "bonds_and_near_distances_that_change_most_Å_from_+1_to_0": ["N2–Fe1 2.248 → 2.907", "N5–Fe1 2.258 → 2.755", "Ga2–Fe1 3.019 → 2.548", "Ga3–Fe1 3.019 → 2.551", "Ga1–Be1 2.371 → 2.582", "Ga4–N5 2.014 → 1.941"], "columns": "atom | place at x = 0, in Å from the defect's middle | move to x = 1, in Å | moments at x = 0 and 1, in μB | Bader charges likewise", "nearest_atoms": ["Be1 | 0.59 0.33 0.77 | -0.18 -0.10 -0.21 | 0.01 -0.01 | 1.67 1.66", "Fe1 | -0.48 -0.27 -0.86 | -0.53 -0.31 0.22 | 3.36 2.72 | 1.02 0.47", "N1 | -0.02 -0.01 2.15 | 0.02 0.01 -0.05 | 0.01 -0.01 | -1.95 -1.92", "N2 | 1.44 0.83 -0.47 | 0.06 0.03 0.02 | 0.06 0.01 | -1.93 -1.91", "N3 | -1.88 0.96 -0.66 | -0.05 0.04 0.00 | 0.12 0.09 | -1.67 -1.66", "N4 | -0.11 -2.10 -0.65 | 0.01 -0.06 0.00 | 0.12 0.09 | -1.67 -1.66", "N5 | -0.14 -0.08 -3.08 | 0.03 0.02 -0.11 | 0.07 0.00 | -1.70 -1.67", "Ga1 | 1.58 0.91 2.85 | -0.01 -0.01 -0.08 | 0.00 0.00 | 1.65 1.68", "Ga2 | -1.72 -2.86 0.08 | -0.02 -0.04 0.04 | 0.02 0.01 | 1.69 1.65", "Ga3 | -3.34 -0.05 0.08 | -0.05 0.01 0.04 | 0.02 0.01 | 1.69 1.65", "Ga4 | -0.12 -0.07 -5.09 | 0.02 0.01 -0.04 | 0.01 0.00 | 1.69 1.68"]}, "curves_in_HSE06": {"columns": "x | Q in u½Å | the cell's energy in eV above its own minimum, of Fe_Ga–Be_i(+1) | of Fe_Ga–Be_i(0). Brackets mark a point that the curve leaves out, as one charge's electrons are changing their state there or before it, and a dash one that wasn't obtained.", "points": ["-0.89 | -4.84 | 2.491 | –", "-0.69 | -3.77 | 1.434 | –", "-0.50 | -2.70 | 0.641 | –", "-0.31 | -1.71 | 0.224 | (1.396)", "0.00 | 0.00 | 0.000 | 0.969", "0.17 | 0.91 | 0.043 | 0.718", "0.33 | 1.82 | 0.148 | 0.493", "0.50 | 2.72 | 0.287 | 0.301", "0.67 | 3.63 | 0.443 | 0.147", "0.83 | 4.54 | 0.610 | 0.040", "1.00 | 5.45 | 0.794 | 0.000", "1.32 | 7.18 | 1.262 | 0.194", "1.55 | 8.42 | 1.767 | 0.629", "1.79 | 9.74 | (2.543) | 1.409", "2.05 | 11.14 | (3.694) | 2.593"]}, "host_crystal": {"primitive_cell_Å": ["3.1839 0.0000 0.0000", "-1.5920 2.7574 0.0000", "0.0000 0.0000 5.1846"], "supercell_matrix": [[3, -1, 1], [-2, -3, 2], [1, -2, -2]], "nearest_image_Å": 12.6, "means_over_directions_in_r²SCAN": {"optical_permittivity": 5.43, "static_permittivity": 9.95, "mean_longitudinal_optical_phonon_meV": 91}, "masses_of_one_band_and_valley_in_HSE06": {"electron": {"density_of_states": 0.2, "harmonic_mean": 0.2}, "hole": {"density_of_states": 1.4, "harmonic_mean": 0.51}}}, "notes_on_the_results": {"notes_with_values_in_HSE06_unless_they_name_another_method": ["This Fe_Ga–Be_i(+1) lies 0.63 eV above the lowest that was found at that charge, and so is metastable. The level between the two charges' lowest states is at 3.11 eV from the valence band's edge.", "In Fe_Ga–Be_i(+1), Fe has left its site.", "In Fe_Ga–Be_i(0), Fe has left its site.", "In HSE06, DD-r²SCAN and HISS the level stops moving along the line before it reaches the valence band. An excited state, which an extended curve may follow, or other motions could still take it there, so this doesn't show that holes are captured slowly.", "In HSE06, DD-r²SCAN, HISS and r²SCAN an atom moves by over 0.6 Å, so one straight vibration describes the change only roughly.", "In HISS the carrier changes its orbital on the defect between the minima. The curves keep to one orbital, so barriers beyond that change are less sure."]}, "run_times": ["HSE06 relaxation and search for lower electronic states in our DFT code, 4 runs (157 atoms): 32 to 41 s each on one H100.", "HSE06 in our DFT code: both charges' relaxations, the points of both curves, and the searches for lower electronic states (157 atoms): 358 s on one H100.", "HSE06 relaxation of the perfect supercell, and band edges in the primitive cell, in our DFT code (156 atoms): 19 s on one H200.", "HSE06 electron–phonon couplings with the band edges in our DFT code (157 atoms): 196 s on one H100.", "DD-r²SCAN in our DFT code: both charges' relaxations, the points of both curves, and the searches for lower electronic states (157 atoms): 424 s on one H100.", "DD-r²SCAN relaxation of the perfect supercell, and band edges in the primitive cell, in our DFT code (156 atoms): 17 s on one H200.", "HISS in our DFT code: both charges' relaxations, the points of both curves, and the searches for lower electronic states (157 atoms): 500 s on one H100.", "HISS relaxation of the perfect supercell, and band edges in the primitive cell, in our DFT code (156 atoms): 28 s on one H200.", "r²SCAN in our DFT code: both charges' relaxations, the points of both curves, and the searches for lower electronic states (157 atoms): 1,664 s on 32 vCPUs (AMD EPYC 9755).", "r²SCAN relaxation of the perfect supercell, and band edges in the primitive cell, in our DFT code (156 atoms): 12 s on one H200."]}